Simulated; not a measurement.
{"formula": "MgCuAl2", "space_group": "Cmcm", "property": "orbital make-up of the electronic states", "method": {"name": "r²SCAN, with Löwdin's projections of the states", "program": "our DFT code", "known_error": "In our tests on 61 crystals, our DFT code and VASP agreed within 0.05 eV on a centre and 1 point on a share nine times in ten, but another choice of orbitals often changes a share by 10 to 60% of itself, and typically moves a centre by 0.1 eV, or by 0.3 for an early metal's d and 0.7 for a metal's p."}, "notes": ["Our DFT code projects the states on free atoms' orbitals, made orthogonal by Löwdin's method, and our own script averages over energy, so counts and shares are approximate.", "A shell's centre is the mean energy of the middle 80% of its filled states, over all its element's atoms, and its marks are the means around their 10% and 90% points. Its count includes its share of the bonds, so a formally empty shell has one too.", "Energies are from the Fermi level, and states are counted down to −12 eV, or −17 for Al 3p. A shell may have gaps between its marks, so its centre is a mean and needn't be a level. Weight in a distant band can pull a mark far out, and the centre too.", "Densities of states are of both spins, and are converged to about 5%, except beside narrow peaks and in dips. Those at the Fermi level are averaged over about 0.1 eV, so beside a steep edge they take in its tail.", "The rest of the states lies in shells that aren't named, such as most elements' outer s, or in no orbital, as between the atoms. Most metals' empty p shells aren't projected on, so their neighbours' counts and shares take in part of that weight."], "structure": {"cell": {"a": 3.988, "b": 9.222, "c": 7.054}, "sites": [["Mg", "4c", 0, 0.0651, 0.25], ["Cu", "4c", 0, 0.7804, 0.25], ["Al", "8f", 0, 0.3547, 0.0555]], "relaxed_in": "r²SCAN", "starting_structure": "a measured one from the Crystallography Open Database"}, "values": {"filled_shells": {"Cu 3d": {"electrons_per_atom": 9.7, "centre_eV": -4.13, "lower_mark_eV": -4.9, "upper_mark_eV": -3.3}, "Al 3p": {"electrons_per_atom": 2.7, "centre_eV": -3.51, "lower_mark_eV": -7.4, "upper_mark_eV": -0.8}}, "states_at_the_fermi_level_per_eV_per_atom": 0.27, "mean_states_per_eV_per_atom_in_ranges_from_the_fermi_level": {"−1.5 to 0 eV": 0.33, "−0.3 to 0 eV": 0.31, "0 to 0.3 eV": 0.23, "0 to 1.5 eV": 0.26}, "shares_at_the_fermi_level_percent": {"Al 3p": 57, "Cu 3d": 5, "the rest": 39}, "states_at_the_fermi_level_per_eV_per_atom_of_its_element": {"Cu 3d": 0.051, "Al 3p": 0.3}}, "ground_state": {"method": "r²SCAN", "program": "our DFT code", "energy_above_hull_meV_per_atom": 0, "magnetic_order": "none"}, "notes_on_the_results": {"notes": ["Within 1.5 eV of the Fermi level the density of states, per eV and atom and averaged over about 0.1 eV, is highest (0.42) at −1.45 eV. Within 1.5 eV of the Fermi level it is lowest (0.17) at +0.50 eV."]}, "run_times": {"this_property": ["Our DFT code, r²SCAN single point with density of states (8 atoms, 500 k-points, 3,240-point k-mesh for the density of states): 15 s on 16 vCPUs (AMD EPYC)."]}}